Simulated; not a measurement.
{"formula": "Na3MnTi2S6", "space_group": "P-1", "property": "effective masses", "method": {"name": "r²SCAN without spin–orbit coupling or phonons, as the bare bands' conductivity masses, averaged over each edge's carriers at 300 K", "program": "The DFT code and BoltzTraP2 26.3.1", "known_error": "We have no test on magnets, whose masses depend strongly on the functional."}, "notes": ["A carrier's mass is the harmonic mean over directions.", "The distance to the next band is the least at one k-point, among the states within 0.1 eV of the edge.", "The moments are held in their order, which a real crystal may have lost at 300 K. Another order, even of nearly the same energy, can halve or double a heavy mass.", "Values are capped at 50 mₑ. A heavier mass is only rough, and the interpolation's noise can make it far too light.", "The remaining notes are on the crystal's structure and ground state.", "r²SCAN can choose the wrong magnetic order, or give one to a crystal that really has none."], "caution": "Some of these results are doubtful; see the notes after them.", "structure": {"cell": {"a": 6.281, "b": 6.283, "c": 6.872, "alpha": 81.47, "beta": 72.14, "gamma": 60.44}, "sites": [["Na", "1a", 0, 0, 0], ["Na", "2i", 0.3467, 0.3224, 0.9976], ["Mn", "1f", 0.5, 0, 0.5], ["Ti", "2i", 0.1559, 0.6538, 0.4996], ["S", "2i", 0.0814, 0.345, 0.7214], ["S", "2i", 0.2237, 0.0031, 0.2943], ["S", "2i", 0.4335, 0.6557, 0.706]], "relaxed_in": "r²SCAN", "starting_structure": "a calculated one from the Alexandria database"}, "values": {"electron_mass_mₑ": 1.9, "electron_masses_by_direction_mₑ": {"at 9° from [1−10]": 0.97, "at 15° from [11−1]": 2.5, "at 14° from [111]": 8.3}, "electron_density_of_states_mass_mₑ": 2.7, "effective_density_of_conduction_states_at_300_K_per_cm3": 1.1e+20, "distance_to_the_next_conduction_band_of_its_spin_eV": 0.05, "hole_mass_mₑ": 2.6, "hole_masses_by_direction_mₑ": {"along [110]": 0.94, "at 9° from [1−10]": 17, "at 9° from the normal to the ab plane": "over 50"}, "hole_density_of_states_mass_mₑ": 6.9, "effective_density_of_valence_states_at_300_K_per_cm3": 4.6e+20, "distance_to_the_next_valence_band_of_its_spin_eV": 0.33}, "ground_state": {"method": "r²SCAN", "program": "dft", "energy_above_hull_meV_per_atom": 0, "magnetic_order": "antiferromagnetic"}, "notes_on_the_results": {"notes": ["Holes: 0.94 mₑ along [110], 17.4 at 9° from [1−10] and 55 at 9° from the normal to the ab plane, with a harmonic mean of 2.63. Their density-of-states mass, with all bands and valleys, is 6.92 mₑ. At the edge's own wavevector, the next band of its spin lies 0.59 eV lower. Among the states within 0.1 eV of the edge, that vertical distance falls to about 0.33 eV.", "The gap of these bands, 0.45 eV, is well under HSE06's, 1.26, but HSE06 can overstate the gaps of such compounds, so either may be the nearer.", "The real crystal may be a metal, without these band edges.", "The magnetic cell is twice as large as the crystal's primitive cell. That folds the bands, so the next band can be the same one, brought from another wavevector.", "The remaining notes are on the crystal's structure and ground state.", "The crystal's relaxation began in space group C2/m with 12 atoms in the primitive cell, and didn't keep that symmetry.", "Without a U, the gap in r²SCAN of a compound with moments on an open d shell can be several times too narrow."]}, "run_times": {"this_property": ["r²SCAN single point with band energies, 6 runs (24 atoms, 90 k-points, spin-polarised): from 16 s (bands at 1 k-point) to 2.0 min (bands at 320 k-points) on 16 vCPUs, summing to 6.9 min.", "BoltzTraP2, band interpolation and Boltzmann transport (24 atoms, 16 bands, 568 irreducible k-points): 10 s on 4 vCPUs (AMD EPYC).", "Together these used 1.8 vCPU-hours."]}}